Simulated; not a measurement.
{"formula": "VPd2Au", "space_group": "Cmcm", "property": "altermagnetism and spin splitting", "method": {"name": "r²SCAN", "program": "dft", "known_error": "Its classing of a given order agreed with a second analysis for all 137 antiferromagnets in our tests, so it is as sure as the calculated order and structure."}, "notes": ["The values leave out spin–orbit coupling.", "The remaining notes are on the crystal's structure and ground state.", "r²SCAN can give a metal moments that are too large, or that the real one lacks, and can choose the wrong order."], "structure": {"cell": {"a": 5.593, "b": 9.538, "c": 4.592}, "sites": [["V", "4c", 0, 0.1607, 0.25], ["Pd", "8g", 0.2459, 0.914, 0.25], ["Au", "4c", 0, 0.6654, 0.25]], "relaxed_in": "r²SCAN", "starting_structure": "a calculated one from the Alexandria database"}, "values": {"is_altermagnet": false, "largest_spin_moment_within_a_sphere_μB": 2.05}, "ground_state": {"method": "r²SCAN", "program": "dft", "energy_above_hull_meV_per_atom": 0, "magnetic_order": "antiferromagnetic"}, "notes_on_the_results": {"notes": ["In the calculated order, spins are opposed in all of the V–V pairs at 3.83 Å and in all at 4.00 Å. The real crystal's pattern can be another.", "It isn't an altermagnet, since an inversion takes one spin's atoms to the other's, which makes the two spins' bands the same at every k-point. None of the orders that were searched is one."]}}